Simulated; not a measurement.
{"formula": "Eu2Ir2GeC", "space_group": "Immm", "property": "plasma frequency and Fermi velocity", "method": {"name": "r²SCAN", "program": "The DFT code and BoltzTraP2 26.3.1", "known_error": "In our tests on 28 metals, its plasma frequencies missed the measured ones by 13% in the median and were mostly too high, most of all in the magnets Fe and FeSn, at 1.7 and 2.6 times the measured."}, "notes": ["BoltzTraP2 interpolated the bands from 698 irreducible k-points. The sums over the Fermi surface are at 300 K, without spin–orbit coupling. The plasma frequency is Drude's, unscreened. All electrons are taken to have one mean free path λ, which isn't calculated. Correlations that make electrons heavier are left out.", "These are the figures of the magnetic order that is given, and can change much with that order.", "The remaining notes are on the crystal's structure and ground state.", "r²SCAN puts Eu's filled 4f levels too high, which narrows the gap of a compound of divalent Eu or closes it, and its volume can be 5% too small. It also binds trivalent Eu too weakly, by about 0.6 eV for each Eu atom beyond its usual error, in our test against measurement.", "r²SCAN can choose the wrong magnetic order in a metal."], "caution": "The crystal's structure or ground state is in some doubt; see the notes after the results.", "values": {"plasma_frequency_eV": 3.28, "rms_fermi_velocity_1e5_m_per_s": 3.97, "resistivity_times_mean_free_path_1e-16_ohm_m2": 25.6, "lowest_plasma_frequency_eV": 1.07, "highest_plasma_frequency_eV": 4.15, "resistivity_times_mean_free_path_along_best_axis_1e-16_ohm_m2": 18.5, "resistivity_times_mean_free_path_along_worst_axis_1e-16_ohm_m2": 103, "spin_polarisation_of_current_percent": -47}, "structure": {"cell": {"a": 4.107, "b": 6.543, "c": 9.241}, "sites": [["Eu", "4i", 0, 0, 0.3091], ["Ir", "4g", 0, 0.2147, 0], ["Ge", "2b", 0, 0.5, 0.5], ["C", "2d", 0.5, 0, 0.5]], "relaxed_in": "r²SCAN", "starting_structure": "a calculated one, made by putting other elements into a structure from the Materials Project or the Crystallography Open Database and relaxing it with the learned potential PET-OMat"}, "ground_state": {"method": "r²SCAN", "program": "dft", "energy_above_hull_meV_per_atom": 0, "magnetic_order": "ferromagnetic"}, "notes_on_the_results": {"notes": ["The plasma frequency is 4.15 eV along a, 3.71 along b and 1.07 along c, with a root mean square of 3.28.", "The resistivity times λ is 18.5 × 10⁻¹⁶ Ω m² along a, 18.7 along b and 103 along c, with a harmonic mean of 25.6.", "The mean plasma frequency is 1.69 eV for the majority spin and 2.81 eV for the minority spin, which add in squares. In these sums the two spins have 0.45 and 0.08 states per eV and atom, with root-mean-square velocities of 2.23 and 8.61 × 10⁵ m/s. With one relaxation time, the current's spin polarisation is 47%, in favour of the minority spin.", "The remaining notes are on the crystal's structure and ground state.", "Spin–orbit coupling takes the ground state's density of states at the Fermi level from 0.59 to 1.29 per eV per atom. So large a change may come from a sharp peak, and is then unreliable."]}, "run_times": {"this_property": ["r²SCAN single point with band energies, 6 runs (6 atoms, 768 k-points, spin-polarised): from 12 s to 37 s (both of those: bands at 320 k-points) on 16 vCPUs, summing to 2.0 min.", "BoltzTraP2, band interpolation and Boltzmann transport, 3 runs (6 atoms, 19 bands): from 43 s (106 irreducible k-points) to 49 s (268 irreducible k-points) on 4 vCPUs (Intel Xeon), summing to 2.3 min.", "Together these used 41 vCPU-minutes."]}}